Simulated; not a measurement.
{"material": "amorphous SiO₂/largely crystalline HfO₂ with an oxide layer of U, at 10.9×10¹⁴ cations/cm²", "family": "thinner and thicker dipole layers between amorphous silica and largely crystalline hafnia", "design": {"dopant": "U", "codopant": null, "share": 50, "cations": 12}, "added_cations_1e14_per_cm2": {"U": 10.88}, "method": "Learned potentials made this structure. NEP89 quenched the two films, and PET-MAD relaxed them, and then, with every mass set to 25 u, melted the middle of the stack at 5000 K, held it at 3200 K for 4.5 ps, cooled it to 1400 K in 9 ps and then to 100 K, and relaxed it. r²SCAN at 500 eV (PAW, Γ point, dipole correction) then relaxed it for up to 12 steps, towards 0.12 eV/Å. Atoms tagged 0 stayed where the potentials put them, and those tagged 2 moved as one body. The undoped stacks' and crystalline oxides' values were calculated beforehand in the DFT code, with the same PAW files. A threshold shift is the vacuum step of a blank, which is the same stack with a layer of HfO₂, less this stack's. The blank's layer has as many cations as this one. What HSE06 adds to the blank is taken from a blank with eight. No cell was tested for whether bonds still join the silica to the hafnia.", "check_against_measurements": "At this dose the method failed its check. With La, Al and Y, mean shifts from the blank were 0.37 V off, where predicting no shift gives 0.29, though the three came out in the measured order. From the stack with no layer, which wasn't the check's zero, they were 0.20 V off. The measured values were interpolated or scaled from other doses, and the other elements and quantities are unchecked at this one. No measured shift was compared for U.", "limits": "There is no silicon channel, gate metal or fixed charge, and the layer was put at the interface by hand. The potentials have no explicit long-range electrostatics. PET-MAD's energies favour large dipoles more than r²SCAN's do, so it probably exaggerates differences between layers. The slab's free faces can set its gap. The melt's height is fixed by an assumed volume for each oxide, which the added thickness mostly repeats.", "note": "This is one small glass. Its step scatters from glass to glass by 0.6 to 1.2 V, depending on the layer, so only the mean of many is a prediction. A state's shares are as the DFT code divides it among the atoms, and another division would give other shares.", "zero_of_the_shifts": "The blank only adds HfO₂ to HfO₂, which should shift nothing, yet its vacuum step lies 0.41 ± 0.05 V from that of the stack with no layer, for an unknown cause. So the zero of these shifts is unsure by about that much, and those from the blank were mostly more negative than the measured ones. This layer's mean shift is negative from the blank and positive from the stack with no layer, so the calculation doesn't show which way it moves a threshold.", "threshold_shift_of_all_cells_V": {"mean": -0.301, "standard_error": 0.068, "cells": 117, "mean_from_the_stack_with_no_layer": 0.096}, "r2SCAN": {"vacuum_step_hafnia_less_silica_eV": -1.763, "slab_gap_eV": 1.816, "highest_filled_state_shares": {"O": 0.89, "Si": 0.02, "Hf": 0.01, "U": 0.09}, "lowest_empty_state_shares": {"O": 0.1, "Si": 0.0, "Hf": 0.0, "U": 0.9}, "threshold_shift_V": 0.678, "largest_force_left_eV_per_angstrom": 2.114, "dopants": {"U": {"effective_coordination_number": 4.06, "oxygen_bond_angstrom": 1.984, "share_of_its_oxygens_on_Si": 0.09, "share_of_its_oxygens_on_Hf": 0.34}}, "Si_O_Si_bridges": 44, "oxygens_on_one_Si": 8, "O_O_bonds": 0}, "structure_from_the_learned_potentials": {"cell_angstrom": [10.5, 10.5, 33.0], "elements": "O O O Si O O Si O O Si Si Si O O Si Si O Si O Si O Si Si Si O O Si O Si O O O Si Si O O Si O O Si O O Si O O O O O O O O O O Si O Si Si O O Si O O O O O O O O Si O O O O O O O Hf Hf Hf Hf Hf Hf O Hf O Hf O O O O Hf O Hf O O O Hf O O Hf O O O O O O Hf Hf O O O O Hf Hf O O O O O O O O O O Hf O O O O O Hf Hf Hf Hf O Hf O Hf O O O O O Hf O U O O O O O U O O O O U O O O O U O O U O O U O O O O O U U O O O O U O O O O U O U O O U O O", "tags": "100100001000001110111101111100100010100001000010111100110001100001110101211222212111111212221122221122111111212121212111212221212211222212121221111111111111111111111111111111111111111111111111", "positions_angstrom": [[3.094, 1.734, 12.526], [1.394, 6.51, 7.689], [8.62, 4.161, 5.432], [2.382, 7.202, 13.089], [8.257, 10.079, 8.972], [5.277, 7.773, 5.904], [3.845, 8.242, 6.472], [9.301, 0.424, 6.87], [4.988, 8.547, 10.202], [4.896, 7.31, 9.182], [1.675, 0.043, 9.058], [8.517, 4.153, 8.56], [9.757, 8.275, 7.603], [2.667, 0.768, 8.021], [8.552, 10.021, 10.593], [6.872, 3.851, 10.909], [5.363, 4.21, 11.475], [6.628, 7.547, 6.758], [4.576, 6.051, 10.081], [3.538, 1.059, 11.142], [3.919, 2.162, 10.038], [7.865, 5.733, 12.742], [4.367, 3.67, 6.475], [5.635, 9.348, 11.42], [8.876, 0.925, 11.369], [1.219, 7.505, 11.981], [10.251, 7.472, 11.285], [9.741, 9.005, 11.024], [2.022, 5.938, 6.307], [6.277, 7.185, 8.324], [7.205, 9.482, 11.237], [3.202, 4.806, 6.34], [3.911, 0.792, 7.01], [8.727, 9.536, 7.521], [6.488, 2.58, 9.922], [3.847, 7.892, 8.076], [9.518, 1.201, 12.841], [3.892, 2.138, 6.052], [4.679, 3.568, 8.064], [0.535, 7.675, 8.41], [0.061, 2.708, 6.601], [6.571, 2.957, 15.292], [7.195, 4.681, 6.102], [7.486, 8.92, 6.69], [1.434, 8.998, 8.654], [0.747, 5.16, 5.59], [7.565, 0.689, 16.418], [3.81, 9.864, 6.229], [0.004, 6.946, 9.765], [7.763, 4.148, 12.266], [1.689, 10.412, 15.569], [1.571, 2.794, 17.66], [7.202, 4.192, 7.64], [10.064, 4.243, 6.252], [9.121, 6.588, 12.091], [4.956, 5.778, 11.664], [5.148, 2.332, 8.992], [7.341, 6.294, 6.041], [0.371, 0.977, 8.856], [1.821, 2.457, 13.17], [2.325, 0.142, 10.536], [2.702, 7.331, 5.717], [9.688, 4.899, 7.703], [8.979, 2.593, 8.676], [5.714, 4.137, 5.624], [3.665, 6.283, 12.498], [9.968, 1.508, 15.975], [7.928, 4.714, 9.947], [9.943, 1.676, 7.725], [5.475, 8.544, 12.786], [5.21, 1.019, 8.006], [4.89, 0.262, 11.478], [9.886, 0.734, 27.568], [1.365, 6.823, 21.584], [9.889, 3.841, 23.844], [1.137, 3.128, 25.552], [2.889, 4.545, 26.033], [1.136, 1.882, 27.14], [8.142, 7.127, 27.143], [7.808, 8.716, 19.901], [6.388, 4.546, 26.033], [8.035, 3.12, 23.329], [6.344, 9.539, 23.942], [8.262, 8.01, 23.571], [8.031, 9.261, 22.033], [2.773, 0.271, 22.305], [1.851, 2.468, 14.816], [8.148, 8.376, 25.561], [4.984, 6.852, 15.237], [1.138, 5.655, 25.753], [9.889, 9.791, 26.046], [1.14, 8.377, 25.56], [1.265, 3.135, 23.398], [0.64, 7.737, 18.876], [9.892, 8.423, 27.522], [2.888, 8.425, 27.516], [8.138, 1.88, 27.138], [2.886, 3.178, 27.508], [4.646, 1.529, 21.71], [1.63, 4.63, 14.93], [9.887, 3.176, 27.513], [4.637, 0.407, 25.749], [7.791, 6.834, 20.793], [1.922, 0.397, 20.286], [9.885, 6.951, 23.518], [2.829, 9.498, 23.93], [4.621, 8.131, 23.436], [6.373, 5.615, 21.996], [4.64, 5.659, 25.745], [6.809, 2.643, 19.929], [6.385, 3.176, 27.504], [2.959, 4.298, 23.902], [2.886, 9.793, 26.042], [6.373, 0.235, 22.267], [2.893, 5.982, 27.561], [0.75, 1.396, 22.526], [8.14, 0.403, 25.754], [9.174, 5.993, 17.291], [4.686, 6.834, 21.731], [8.357, 1.39, 22.29], [2.887, 0.737, 27.564], [3.987, 1.729, 16.166], [1.136, 0.405, 25.755], [4.635, 3.133, 25.55], [6.387, 9.794, 26.041], [5.324, 9.512, 16.832], [6.389, 5.983, 27.56], [2.948, 10.103, 18.041], [8.143, 3.128, 25.552], [8.14, 5.656, 25.749], [9.828, 0.029, 22.12], [4.621, 2.948, 23.425], [4.636, 1.883, 27.134], [4.641, 7.129, 27.139], [9.888, 5.981, 27.565], [9.889, 4.542, 26.038], [7.89, 4.295, 21.697], [1.14, 7.128, 27.144], [6.492, 10.176, 20.268], [6.39, 8.425, 27.513], [1.144, 9.345, 21.998], [4.639, 8.381, 25.557], [6.385, 0.736, 27.562], [1.15, 7.912, 23.424], [3.23, 2.63, 19.658], [4.99, 2.714, 19.806], [6.427, 6.347, 12.192], [8.27, 8.553, 17.921], [5.243, 0.018, 14.503], [5.213, 1.024, 18.434], [6.375, 4.388, 23.833], [4.457, 5.597, 17.57], [8.019, 5.66, 14.38], [9.758, 4.68, 19.524], [3.187, 8.505, 20.03], [1.62, 6.44, 14.28], [9.748, 10.121, 15.878], [7.277, 8.439, 15.245], [3.05, 4.868, 16.278], [8.762, 2.348, 13.727], [8.113, 3.577, 17.418], [1.197, 9.301, 19.526], [10.246, 4.201, 15.492], [2.931, 6.947, 23.558], [4.939, 8.643, 14.75], [9.468, 10.379, 13.808], [6.646, 6.038, 17.367], [8.1, 7.114, 16.311], [9.832, 9.558, 23.914], [9.632, 9.807, 20.213], [1.814, 4.055, 13.002], [6.319, 1.846, 23.598], [6.503, 7.011, 23.459], [8.459, 3.401, 15.475], [8.028, 4.927, 19.317], [6.187, 5.138, 19.746], [9.965, 8.276, 15.66], [3.023, 8.529, 13.747], [5.077, 3.783, 17.716], [5.759, 1.187, 16.373], [5.91, 7.95, 19.179], [0.527, 1.693, 12.592], [4.543, 9.618, 22.105], [1.631, 4.094, 21.672], [4.572, 9.242, 18.774], [0.258, 10.343, 17.713], [2.919, 5.644, 21.538], [3.478, 5.341, 19.596], [4.753, 4.2, 21.78], [1.835, 1.318, 16.732], [3.774, 7.342, 17.593], [2.956, 1.779, 23.614]]}, "structure_after_r2SCAN": {"cell_angstrom": [10.5, 10.5, 33.0], "elements": "O O O Si O O Si O O Si Si Si O O Si Si O Si O Si O Si Si Si O O Si O Si O O O Si Si O O Si O O Si O O Si O O O O O O O O O O Si O Si Si O O Si O O O O O O O O Si O O O O O O O Hf Hf Hf Hf Hf Hf O Hf O Hf O O O O Hf O Hf O O O Hf O O Hf O O O O O O Hf Hf O O O O Hf Hf O O O O O O O O O O Hf O O O O O Hf Hf Hf Hf O Hf O Hf O O O O O Hf O U O O O O O U O O O O U O O O O U O O U O O U O O O O O U U O O O O U O O O O U O U O O U O O", "tags": "100100001000001110111101111100100010100001000010111100110001100001110101211222212111111212221122221122111111212121212111212221212211222212121221111111111111111111111111111111111111111111111111", "positions_angstrom": [[2.955, 1.773, 12.5], [1.394, 6.51, 7.689], [8.62, 4.161, 5.432], [2.304, 7.065, 12.97], [8.257, 10.079, 8.972], [5.277, 7.773, 5.904], [3.845, 8.242, 6.472], [9.301, 0.424, 6.87], [4.868, 8.435, 10.333], [4.896, 7.31, 9.182], [1.675, 0.043, 9.058], [8.517, 4.153, 8.56], [9.757, 8.275, 7.603], [2.667, 0.768, 8.021], [8.453, 9.943, 10.576], [6.852, 3.803, 10.889], [5.326, 4.133, 11.423], [6.628, 7.547, 6.758], [4.581, 5.96, 9.954], [3.496, 1.052, 11.165], [3.948, 2.125, 10.062], [7.74, 5.721, 12.712], [4.367, 3.67, 6.475], [5.545, 9.285, 11.511], [8.777, 0.823, 11.373], [1.108, 7.449, 11.944], [10.148, 7.402, 11.249], [9.625, 8.928, 11.041], [2.022, 5.938, 6.307], [6.277, 7.185, 8.324], [7.086, 9.421, 11.175], [3.202, 4.806, 6.34], [3.911, 0.792, 7.01], [8.727, 9.536, 7.521], [6.505, 2.531, 9.908], [3.847, 7.892, 8.076], [9.422, 0.952, 12.845], [3.892, 2.138, 6.052], [4.679, 3.568, 8.064], [0.535, 7.675, 8.41], [0.061, 2.708, 6.601], [6.336, 2.723, 14.853], [7.195, 4.681, 6.102], [7.486, 8.92, 6.69], [1.434, 8.998, 8.654], [0.747, 5.16, 5.59], [7.24, 0.765, 16.503], [3.81, 9.864, 6.229], [-0.051, 6.918, 9.731], [7.686, 4.108, 12.292], [1.177, 10.201, 15.358], [1.458, 2.424, 17.643], [7.202, 4.192, 7.64], [10.064, 4.243, 6.252], [9.026, 6.525, 12.078], [4.882, 5.691, 11.54], [5.148, 2.332, 8.992], [7.341, 6.294, 6.041], [0.371, 0.977, 8.856], [1.579, 2.266, 13.123], [2.303, 0.133, 10.54], [2.702, 7.331, 5.717], [9.688, 4.899, 7.703], [8.979, 2.593, 8.676], [5.714, 4.137, 5.624], [3.539, 6.152, 12.313], [9.639, 1.39, 15.954], [7.914, 4.686, 9.963], [9.943, 1.676, 7.725], [5.506, 8.539, 12.931], [5.21, 1.019, 8.006], [4.783, 0.193, 11.601], [9.647, 0.669, 27.387], [1.175, 6.88, 21.327], [9.661, 3.8, 23.693], [0.898, 3.062, 25.371], [2.651, 4.479, 25.852], [0.898, 1.816, 26.958], [7.904, 7.061, 26.962], [7.581, 8.646, 19.862], [6.15, 4.48, 25.851], [7.814, 3.068, 23.197], [6.077, 9.516, 23.737], [7.964, 7.964, 23.296], [7.783, 9.418, 21.901], [2.548, 0.264, 22.142], [1.607, 2.368, 14.776], [7.909, 8.31, 25.379], [4.588, 6.605, 14.96], [0.9, 5.59, 25.571], [9.651, 9.725, 25.865], [0.902, 8.311, 25.378], [1.026, 3.121, 23.216], [0.474, 7.626, 18.65], [9.654, 8.358, 27.341], [2.649, 8.359, 27.335], [7.899, 1.814, 26.957], [2.648, 3.112, 27.327], [4.41, 1.536, 21.545], [1.234, 4.473, 14.842], [9.648, 3.11, 27.332], [4.399, 0.341, 25.568], [7.534, 7.047, 21.23], [1.869, 0.237, 20.091], [9.634, 6.944, 23.324], [2.621, 9.471, 23.752], [4.382, 8.133, 23.273], [6.19, 5.648, 21.893], [4.401, 5.594, 25.564], [6.433, 2.521, 19.736], [6.147, 3.111, 27.322], [2.736, 4.28, 23.692], [2.648, 9.728, 25.861], [6.138, 0.255, 22.088], [2.654, 5.917, 27.38], [0.552, 1.419, 22.269], [7.902, 0.337, 25.572], [8.641, 5.94, 18.139], [4.468, 6.803, 21.612], [8.153, 1.422, 22.1], [2.649, 0.671, 27.383], [3.73, 1.714, 15.987], [0.897, 0.339, 25.574], [4.397, 3.067, 25.368], [6.149, 9.728, 25.86], [5.27, 9.54, 16.963], [6.151, 5.917, 27.379], [2.617, 9.807, 17.8], [7.905, 3.062, 25.37], [7.902, 5.59, 25.568], [9.613, 0.032, 21.948], [4.399, 2.924, 23.261], [4.398, 1.817, 26.952], [4.402, 7.063, 26.958], [9.65, 5.915, 27.384], [9.651, 4.477, 25.856], [7.702, 4.253, 21.564], [0.901, 7.062, 26.963], [6.259, 10.124, 20.051], [6.152, 8.359, 27.332], [0.93, 9.358, 21.853], [4.4, 8.316, 25.376], [6.147, 0.67, 27.381], [0.864, 7.921, 23.262], [2.766, 2.774, 19.839], [4.53, 2.807, 19.681], [6.325, 6.311, 12.094], [8.111, 8.649, 17.816], [4.964, -0.148, 14.651], [4.614, 1.065, 18.406], [6.15, 4.327, 23.661], [4.125, 5.568, 17.371], [7.815, 5.595, 14.35], [9.394, 3.254, 19.28], [3.057, 8.301, 19.841], [1.589, 6.227, 14.135], [9.261, 9.992, 15.98], [7.051, 8.192, 15.396], [2.603, 4.769, 16.288], [8.848, 2.286, 13.589], [7.638, 3.594, 17.03], [1.036, 9.138, 19.395], [9.875, 4.308, 15.547], [2.654, 6.925, 23.357], [4.733, 8.451, 14.819], [9.095, 10.23, 13.88], [6.205, 6.036, 16.968], [7.934, 6.92, 16.546], [9.617, 9.518, 23.715], [9.457, 9.669, 20.104], [1.298, 3.815, 12.92], [6.088, 1.8, 23.439], [6.18, 6.957, 23.479], [8.152, 3.355, 15.152], [7.882, 4.258, 19.313], [6.231, 5.146, 19.618], [9.647, 8.101, 15.793], [2.959, 8.381, 13.65], [4.769, 3.716, 17.615], [5.45, 1.234, 16.337], [5.797, 7.838, 19.059], [0.479, 1.228, 12.664], [4.311, 9.602, 21.882], [1.276, 4.253, 21.567], [4.407, 9.206, 18.739], [-0.029, 10.249, 17.661], [2.693, 5.663, 21.442], [3.356, 5.329, 19.405], [4.522, 4.213, 21.62], [1.544, 1.024, 16.576], [3.624, 7.385, 17.287], [2.719, 1.771, 23.446]]}, "run_times": ["melt and quench of 2 cells with the learned potential PET-MAD, 64 runs (192 atoms): 3,184 to 7,906 s each on 4 vCPUs (AMD EPYC, Intel Xeon).", "r²SCAN relaxation, 128 runs (192 atoms): 1,016 to 10,690 s each on 16 vCPUs (AMD EPYC, Intel Xeon).", "HSE06 single point, 4 runs (192 atoms): 844 to 1,442 s each on 16 vCPUs (AMD EPYC)."]}